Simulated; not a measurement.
{"formula": "Ba2Te3O10", "space_group": "C2/m", "property": "band gap under pressure", "method": {"name": "r²SCAN, from cells of slightly less and more volume with the shape and atoms relaxed, at 0 K", "program": "dft", "known_error": "In our tests of r²SCAN on nine mostly stiff crystals without moments, the gap's dE/d ln V was on average 1.0 eV from the measured one and its dE/dP 7 meV per GPa, though a soft crystal's error per GPa can be many times that."}, "notes": ["The slopes leave out spin–orbit coupling, which can change them."], "caution": "Some of these results are doubtful; see the notes after them.", "structure": {"cell": {"a": 18.703, "b": 5.958, "c": 8.649, "beta": 111.46}, "sites": [["Ba", "4i", 0.1209, 0, 0.7309], ["Ba", "4i", 0.2095, 0, 0.3071], ["Te", "4g", 0, 0.2541, 0], ["Te", "4i", 0.3205, 0, 0.9939], ["Te", "4i", 0.4211, 0, 0.5321], ["O", "4e", 0.25, 0.25, 0], ["O", "4h", 0, 0.2922, 0.5], ["O", "4i", 0.0246, 0, 0.1595], ["O", "4i", 0.274, 0, 0.7647], ["O", "4i", 0.3572, 0, 0.2289], ["O", "4i", 0.468, 0, 0.7601], ["O", "8j", 0.1133, 0.2474, 0.0104], ["O", "8j", 0.1475, 0.2657, 0.4998]], "relaxed_in": "r²SCAN", "starting_structure": "a calculated one from the Alexandria database"}, "values": {"gap_slope_with_pressure_meV_per_GPa": -172, "gap_slope_with_log_volume_eV": 7.77, "least_direct_gap_slope_with_log_volume_eV": 7.33, "hydrostatic_bulk_modulus_GPa": 45.2}, "ground_state": {"method": "r²SCAN", "program": "dft", "energy_above_hull_meV_per_atom": 102, "band_gap_eV": 0.68, "band_gap_with_spin_orbit_eV": 0.68, "magnetic_order": "none"}, "notes_on_the_results": {"notes": ["With 0.5% less and more volume (steps of 0.005 in ln V), and the shape and atoms relaxed, the pressure changes by +0.234 and −0.218 GPa, which is a bulk modulus of 45.2 GPa. Each 1% of volume changes a by 0.01%, b by −0.01% and c by 0.73%, and the angles too.", "The r²SCAN gap changes by −38.5 meV when squeezed and by +39.2 meV when stretched, so dE/d ln V is 7.77 eV and dE/dP is −172.0 meV per GPa.", "The least direct gap changes by −36.3 meV when squeezed and by +37.0 meV when stretched, so its dE/d ln V is 7.33 eV and its dE/dP is −162.3 meV per GPa.", "The usual steps of 2%, with a looser tolerance on the forces, were set aside, since their modulus differed from the one that their energies imply. The cause may be numerical, but these results may also hold only for small changes of volume.", "Its elastic constants didn't settle whether the structure is mechanically stable, and these results are for it with its symmetry kept.", "The three cells that give the values were all relaxed in the DFT code. The run times, inputs and messages also cover those of the larger steps.", "The remaining notes are on the crystal's structure and ground state.", "At its size, the gap in r²SCAN is typically 20 to 40% too narrow, by our tests, and can be under half the real one."]}, "run_times": {"this_property": ["r²SCAN relaxation in a fixed cell, 9 runs (30 atoms, 100 k-points): from 52 s (6 steps) to 2.5 min (8 steps) on 16 vCPUs (Intel Xeon), summing to 14 min.", "r²SCAN single point with band energies, 3 runs (30 atoms, 72 k-points): from 23 s to 43 s (both of those: bands at 31 k-points) on 16 vCPUs (Intel Xeon), summing to 92 s.", "r²SCAN relaxation in a fixed cell, 5 runs (30 atoms, 100 k-points): from 89 s (5 steps) to 2.2 min (4 steps) on 4 vCPUs (Intel Xeon), summing to 9.3 min.", "r²SCAN single point with band energies, 3 runs (30 atoms, 72 k-points, bands at 31 k-points): 62 s to 2.5 min each on 4 vCPUs (Intel Xeon), summing to 4.6 min.", "Together these used 5.0 vCPU-hours."]}}